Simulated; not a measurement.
{"material": "amorphous Hf₀.₈Si₀.₂O₂ on Ge", "family": "amorphous insulators on silicon, germanium and other cubic channels", "design": {"channel": "Ge", "host": "Hf", "guest": "Si", "share": 0.2, "nitrogen": 0}, "what": "one cell of amorphous Hf₀.₈Si₀.₂O₂", "formula": "Hf28O70Si7", "method": "Quenched from the melt with the learned potential PET-MAD, which also gave the vibrations, and relaxed with its cell in r²SCAN (our DFT code). The gap with vibrations is from one snapshot, so its difference from the gap at rest is noisy. A gap is at Γ. It passes over one filled level for every 20 anions, and up to as many empty ones that are spread over fewer than ten atoms. The optical permittivity is from r²SCAN in VASP.", "check_against_measurements": {"summary": "This method failed its check, against internal photoemission from one group on 12 channels and photoemission from seven groups on silicon. Between channels, a change in the insulator's conduction edge over the channel's valence edge was 0.68 eV off (root mean square), where 0.5 was allowed and predicting no change gives 0.70. A change of insulator was 0.69 eV off for electrons, against 0.64, and 0.87 for holes, against 0.92. Without silica, both were about twice as far off as predicting no change. Against internal photoemission, the conduction edges of insulators other than silica lay 0.5 eV too low on silicon, on average, and 0.5 eV too high on germanium. Barriers for holes were 0.7 eV too high on average, and Al₂O₃'s and HfO₂'s on silicon 0.9 to 2.3 eV too high. Nine of the alloy channels weren't compared, SiGe among them. The channel's gap, which the barrier for electrons subtracts, is unchecked, as are the density, the permittivity and the bonds.", "properties": {}}, "caveats": ["By our own rule, a cell is partly crystallised if its cations' strongest Bragg peak is over half a perfect crystal's. Glassy ones have 0.15 to 0.4 of it, and some lie between.", "The hybrid's gaps of these glasses can miss those of real films by about 2 eV either way. Silica's is 9.9 eV against a measured 8.9 (Afanas'ev and Stesmans, 2000)."], "quench_ps": 13.8, "partly_crystallised": false, "density_g_cm3": 7.239, "optical_permittivity_zz": 3.433, "gap_ev": {"r2scan": 4.661, "hse06": 5.772, "dielectric_dependent_pbe0": 6.93, "dielectric_dependent_pbe0_with_vibrations": 6.595}, "cations": {"Hf": {"anions_around": 6.286, "median_bond_angstrom": 2.106}, "Si": {"anions_around": 4.143, "median_bond_angstrom": 1.634}}, "largest_force_left_ev_angstrom": 0.047, "structure_from_learned_potential": {"lattice_angstrom": [[11.418, 0.0, 0.0], [0.0, 11.418, 0.0], [0.0, 0.0, 11.418]], "sites_fractional": [["O", 0.9165, 0.7112, 0.8195], ["O", 0.3108, 0.3792, 0.4665], ["O", 0.5703, 0.293, 0.4035], ["O", 0.6112, 0.8054, 0.1878], ["O", 0.2864, 0.5346, 0.6762], ["O", 0.2425, 0.6988, 0.4706], ["Hf", 0.9458, 0.1569, 0.7975], ["Hf", 0.6617, 0.9519, 0.5053], ["Hf", 0.1147, 0.5223, 0.6076], ["Hf", 0.4181, 0.8573, 0.1577], ["Hf", 0.4639, 0.4288, 0.3958], ["Hf", 0.5925, 0.6744, 0.317], ["Hf", 0.1851, 0.8264, 0.588], ["O", 0.0565, 0.5197, 0.7801], ["O", 0.1006, 0.1213, 0.7209], ["O", 0.357, 0.6014, 0.8719], ["Hf", 0.0401, 0.1614, 0.0958], ["O", 0.1466, 0.3526, 0.6208], ["O", 0.0945, 0.0258, 0.2142], ["Hf", 0.2357, 0.1715, 0.8276], ["O", 0.9241, 0.618, 0.3617], ["O", 0.9688, 0.3387, 0.0672], ["Si", 0.824, 0.1781, 0.5153], ["Hf", 0.6976, 0.3423, 0.2792], ["O", 0.4761, 0.2235, 0.6868], ["O", 0.3035, 0.0993, 0.9708], ["O", 0.283, 0.7585, 0.7086], ["O", 0.439, 0.6911, 0.2297], ["O", 0.7954, 0.7419, 0.0691], ["O", 0.5953, 0.4897, 0.2787], ["Si", 0.3393, 0.9719, 0.9176], ["Hf", 0.7484, 0.1218, 0.1063], ["O", 0.3845, 0.0207, 0.2296], ["Hf", 0.6149, 0.5697, 0.6178], ["O", 0.0791, 0.427, 0.2497], ["O", 0.221, 0.8919, 0.9063], ["O", 0.9932, 0.574, 0.1099], ["O", 0.0737, 0.0367, 0.4489], ["Hf", 0.4213, 0.0507, 0.6155], ["O", 0.0309, 0.8346, 0.0353], ["O", 0.3914, 0.3198, 0.2678], ["O", 0.4416, 0.9089, 0.9899], ["O", 0.2871, 0.9581, 0.5291], ["Hf", 0.8126, 0.3452, 0.9625], ["O", 0.8613, 0.0059, 0.7839], ["O", 0.8668, 0.1648, 0.9758], ["O", 0.172, 0.2388, 0.1636], ["Hf", 0.9539, 0.9819, 0.3206], ["O", 0.2381, 0.6167, 0.2732], ["O", 0.2834, 0.1801, 0.627], ["Hf", 0.9516, 0.4211, 0.391], ["O", 0.2694, 0.1533, 0.3837], ["O", 0.2569, 0.8112, 0.1105], ["Si", 0.052, 0.4471, 0.1128], ["O", 0.3305, 0.8363, 0.3295], ["O", 0.1086, 0.5043, 0.4387], ["O", 0.3544, 0.0183, 0.7802], ["O", 0.0828, 0.1665, 0.9245], ["O", 0.8913, 0.1159, 0.2045], ["O", 0.1699, 0.4435, 0.0339], ["Hf", 0.8555, 0.6704, 0.5125], ["O", 0.5151, 0.0623, 0.4554], ["O", 0.674, 0.2629, 0.8761], ["O", 0.9227, 0.4977, 0.5732], ["O", 0.1413, 0.6715, 0.9456], ["O", 0.2794, 0.3428, 0.8187], ["Hf", 0.2242, 0.9842, 0.339], ["Hf", 0.2122, 0.315, 0.3117], ["Hf", 0.939, 0.6891, 0.9943], ["Si", 0.3635, 0.647, 0.7385], ["O", 0.5664, 0.9557, 0.6454], ["O", 0.0615, 0.276, 0.4087], ["Hf", 0.0961, 0.6668, 0.3589], ["Si", 0.7411, 0.8476, 0.143], ["O", 0.6104, 0.8156, 0.422], ["Hf", 0.2062, 0.5137, 0.8851], ["O", 0.8151, 0.0555, 0.439], ["Hf", 0.3397, 0.3514, 0.6412], ["O", 0.771, 0.6459, 0.6719], ["O", 0.9379, 0.1858, 0.5999], ["O", 0.447, 0.6154, 0.4206], ["Hf", 0.9031, 0.8557, 0.7182], ["O", 0.0605, 0.8939, 0.6837], ["O", 0.5023, 0.4328, 0.585], ["Hf", 0.1172, 0.1775, 0.5486], ["O", 0.078, 0.844, 0.3516], ["O", 0.7156, 0.1686, 0.6074], ["O", 0.8256, 0.8792, 0.2553], ["O", 0.8347, 0.518, 0.9296], ["O", 0.0366, 0.6992, 0.558], ["O", 0.7172, 0.9612, 0.0621], ["Si", 0.3372, 0.6903, 0.3467], ["O", 0.8147, 0.2917, 0.4291], ["O", 0.8194, 0.8445, 0.5583], ["O", 0.7168, 0.3045, 0.1057], ["Hf", 0.467, 0.1571, 0.3123], ["Hf", 0.8728, 0.5212, 0.7584], ["Hf", 0.6367, 0.2807, 0.7139], ["O", 0.8917, 0.3299, 0.7978], ["O", 0.6928, 0.6014, 0.4615], ["O", 0.7009, 0.4449, 0.7104], ["O", 0.8388, 0.4329, 0.2641], ["O", 0.4949, 0.6639, 0.6933], ["O", 0.6238, 0.1519, 0.2324], ["Si", 0.1663, 0.8022, 0.0021]]}, "structure_after_r2scan": {"lattice_angstrom": [[11.242, 0.347, -0.304], [0.347, 11.103, -0.088], [-0.304, -0.088, 11.624]], "sites_fractional": [["O", 0.9195, 0.7107, 0.8151], ["O", 0.3201, 0.3798, 0.4742], ["O", 0.5775, 0.2855, 0.4058], ["O", 0.6111, 0.7968, 0.1966], ["O", 0.2961, 0.5206, 0.6777], ["O", 0.2245, 0.6855, 0.4564], ["Hf", 0.9522, 0.1593, 0.8136], ["Hf", 0.6744, 0.9577, 0.5116], ["Hf", 0.1215, 0.5534, 0.6045], ["Hf", 0.4126, 0.8438, 0.1571], ["Hf", 0.4675, 0.4281, 0.405], ["Hf", 0.5995, 0.6613, 0.3221], ["Hf", 0.1543, 0.8433, 0.543], ["O", 0.0686, 0.5194, 0.7702], ["O", 0.105, 0.1444, 0.7361], ["O", 0.3431, 0.6175, 0.8665], ["Hf", 0.0388, 0.1668, 0.1045], ["O", 0.1517, 0.3578, 0.6134], ["O", 0.0967, 0.021, 0.2222], ["Hf", 0.2466, 0.1652, 0.8415], ["O", 0.9127, 0.6182, 0.3681], ["O", 0.9617, 0.3526, 0.0717], ["Si", 0.823, 0.1778, 0.5138], ["Hf", 0.6953, 0.3356, 0.2743], ["O", 0.4827, 0.2095, 0.682], ["O", 0.3246, 0.0786, 0.9765], ["O", 0.2358, 0.734, 0.6761], ["O", 0.438, 0.6835, 0.2409], ["O", 0.7856, 0.749, 0.0573], ["O", 0.5846, 0.4832, 0.2765], ["Si", 0.3508, 0.9477, 0.9144], ["Hf", 0.7428, 0.1271, 0.0951], ["O", 0.3937, 0.0106, 0.2325], ["Hf", 0.6086, 0.5819, 0.6189], ["O", 0.0706, 0.4441, 0.2525], ["O", 0.2235, 0.8823, 0.8963], ["O", 0.0072, 0.603, 0.1285], ["O", 0.0927, 0.026, 0.4522], ["Hf", 0.4252, 0.0326, 0.6192], ["O", 0.0209, 0.8553, 0.0115], ["O", 0.389, 0.326, 0.2752], ["O", 0.4461, 0.8672, 0.9916], ["O", 0.3023, 0.9415, 0.5236], ["Hf", 0.8035, 0.359, 0.9578], ["O", 0.8729, 0.0085, 0.7885], ["O", 0.8669, 0.1722, 0.9774], ["O", 0.1671, 0.244, 0.1818], ["Hf", 0.9538, 0.9803, 0.3178], ["O", 0.2588, 0.5735, 0.2829], ["O", 0.2826, 0.1653, 0.6328], ["Hf", 0.9388, 0.4246, 0.4044], ["O", 0.2904, 0.1606, 0.3841], ["O", 0.2462, 0.8104, 0.1063], ["Si", 0.0497, 0.4582, 0.1137], ["O", 0.3098, 0.8262, 0.3254], ["O", 0.1045, 0.5031, 0.4397], ["O", 0.3684, 0.9996, 0.7835], ["O", 0.0943, 0.1592, 0.9422], ["O", 0.8873, 0.1228, 0.2007], ["O", 0.161, 0.4453, 0.0316], ["Hf", 0.8348, 0.6893, 0.5084], ["O", 0.5178, 0.0537, 0.4545], ["O", 0.6698, 0.2819, 0.8595], ["O", 0.923, 0.5043, 0.5746], ["O", 0.1303, 0.6703, 0.9483], ["O", 0.2881, 0.3359, 0.8266], ["Hf", 0.2397, 0.9987, 0.3388], ["Hf", 0.2104, 0.3346, 0.327], ["Hf", 0.9337, 0.6982, 0.9878], ["Si", 0.3462, 0.6508, 0.7316], ["O", 0.5813, 0.9385, 0.6424], ["O", 0.0608, 0.2744, 0.4096], ["Hf", 0.0845, 0.6382, 0.3192], ["Si", 0.7279, 0.8505, 0.1398], ["O", 0.6724, 0.7947, 0.4299], ["Hf", 0.2085, 0.5104, 0.8857], ["O", 0.8234, 0.0576, 0.4309], ["Hf", 0.3386, 0.3401, 0.6444], ["O", 0.7614, 0.6637, 0.6638], ["O", 0.936, 0.1865, 0.6036], ["O", 0.4571, 0.6235, 0.4353], ["Hf", 0.932, 0.8591, 0.7172], ["O", 0.0753, 0.9237, 0.6703], ["O", 0.5144, 0.4226, 0.5971], ["Hf", 0.1111, 0.1857, 0.5621], ["O", 0.049, 0.8209, 0.3648], ["O", 0.7132, 0.1584, 0.5964], ["O", 0.8253, 0.8868, 0.2417], ["O", 0.8498, 0.5308, 0.9286], ["O", 0.0121, 0.7127, 0.5825], ["O", 0.6856, 0.9676, 0.0638], ["Si", 0.3328, 0.6795, 0.3531], ["O", 0.8091, 0.2972, 0.4353], ["O", 0.8322, 0.8687, 0.5712], ["O", 0.709, 0.3132, 0.096], ["Hf", 0.4713, 0.1569, 0.3134], ["Hf", 0.8782, 0.5299, 0.7518], ["Hf", 0.6349, 0.2906, 0.6959], ["O", 0.8964, 0.3355, 0.8055], ["O", 0.6886, 0.5713, 0.4653], ["O", 0.7083, 0.4577, 0.711], ["O", 0.8329, 0.4282, 0.2656], ["O", 0.4774, 0.6745, 0.6939], ["O", 0.6244, 0.1592, 0.2246], ["Si", 0.159, 0.8069, 0.9918]]}, "run_times": ["r²SCAN and HSE06 on the channel's crystal in our DFT code (8 atoms): 44 s on 16 vCPUs (Intel Xeon).", "melt, quench and vibrations of the glass with PET-MAD, 6 runs (105 atoms): 2,193 to 2,435 s each on 4 vCPUs (AMD EPYC).", "r²SCAN relaxation of the glass in our DFT code, 6 runs (105 atoms): 224 to 977 s each on 16 vCPUs (AMD EPYC, Intel Xeon).", "levels of the glass in our DFT code, once with HSE06 and twice with dielectric-dependent PBE0, 6 runs (105 atoms): 405 to 776 s each on 16 vCPUs (AMD EPYC, Intel Xeon).", "melt and quench of the insulator on the channel with PET-MAD, 10 runs (224 atoms): 587 to 1,553 s each on 16 vCPUs (AMD EPYC, Intel Xeon).", "r²SCAN relaxation of the stack in our DFT code, 10 runs (224 atoms): 301 to 826 s each on 16 vCPUs (AMD EPYC, Intel Xeon)."]}